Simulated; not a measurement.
{"material": "amorphous SiO₂/largely crystalline HfO₂ with an oxide layer of 75% Ce and 25% Al", "family": "dipole layers between amorphous silica and largely crystalline hafnia", "design": {"dopant": "Al", "codopant": "Ce", "share": 75}, "added_cations_1e14_per_cm2": {"Al": 1.81, "Ce": 5.44}, "method": "Learned potentials made this structure. NEP89 quenched the two films, and PET-MAD relaxed them, and then, with every mass set to 25 u, melted the middle of the stack at 5000 K, held it at 3200 K for 4.5 ps, cooled it to 1400 K in 9 ps and then to 100 K, and relaxed it. r²SCAN at 500 eV (PAW, Γ point, dipole correction) then relaxed it for up to 12 steps, towards 0.12 eV/Å. Atoms tagged 0 stayed where the potentials put them, and those tagged 2 moved as one body. The undoped stacks' and crystalline oxides' values were calculated beforehand in the DFT code, with the same PAW files. A threshold shift is the vacuum step of a blank, which is the same stack with a layer of HfO₂, less this stack's.", "check_against_measurements": "This method missed its check: for six elements, differences between mean shifts were 0.32 V off, where 0.25 was allowed and predicting no change gives 0.44. That supports a large change's direction, and not its size. The other quantities are unchecked. Measured with Al alone, in other stacks: +40 mV for each 10¹⁴/cm² (Suarez-Segovia et al., IEEE Electron Device Letters), and +0.12 V for 0.56 nm of its oxide (Zheng et al., IEEE Transactions on Electron Devices, 2022). No measured shift was compared for Ce.", "limits": "There is no silicon channel, gate metal or fixed charge, and the layer was put at the interface by hand. The potentials have no explicit long-range electrostatics. PET-MAD's energies favour large dipoles more than r²SCAN's do, so it probably exaggerates differences between layers. The slab's free faces can set its gap. The melt's height is fixed by an assumed volume for each oxide, which the added thickness mostly repeats.", "note": "This is one small glass. Its step scatters from glass to glass by 0.6 to 1.2 V, depending on the layer, so only the mean of many is a prediction. A state's shares are as the DFT code divides it among the atoms, and another division would give other shares.", "zero_of_the_shifts": "The blank only adds HfO₂ to HfO₂, which should shift nothing, yet its vacuum step lies 0.26 ± 0.05 V from that of the stack with no layer, for an unknown cause. So the zero of these shifts is unsure by about that much, and those from the blank were mostly more negative than the measured ones.", "threshold_shift_of_all_cells_V": {"mean": -0.369, "standard_error": 0.062, "cells": 121, "mean_from_the_stack_with_no_layer": -0.102}, "r2SCAN": {"vacuum_step_hafnia_less_silica_eV": -0.768, "slab_gap_eV": 0.948, "highest_filled_state_shares": {"O": 0.94, "Si": 0.0, "Hf": 0.04, "Ce": 0.01, "Al": 0.0}, "lowest_empty_state_shares": {"O": 0.03, "Si": 0.0, "Hf": 0.0, "Ce": 0.97, "Al": 0.0}, "threshold_shift_V": -0.756, "largest_force_left_eV_per_angstrom": 0.105, "dopants": {"Al": {"effective_coordination_number": 4.34, "oxygen_bond_angstrom": 1.801, "share_of_its_oxygens_on_Si": 0.22, "share_of_its_oxygens_on_Hf": 0.67}, "Ce": {"effective_coordination_number": 5.46, "oxygen_bond_angstrom": 2.266, "share_of_its_oxygens_on_Si": 0.38, "share_of_its_oxygens_on_Hf": 0.65}}, "Si_O_Si_bridges": 41, "oxygens_on_one_Si": 14, "O_O_bonds": 0}, "structure_from_the_learned_potentials": {"cell_angstrom": [10.5, 10.5, 29.0], "elements": "O Si Si O O O Si O O O O Si O Si Si O Si Si O O O Si Si O O O O O O O O O Si O O O Si Si O O O Si O O O O Si O Si O Si O O O O Si O O Si Si O O Si Si O O Si O Si O O O Hf O O Hf O O Hf O O O Hf Hf Hf O O Hf O O Hf O O Hf O O O Hf O O O O O O Hf Hf O O O O O O O O O O O Hf Hf O O O O O O Hf Hf O O Hf O O Hf Hf Hf O O O O Hf O Hf Hf Hf O Ce O O O Ce Ce O O Ce O Ce O Al Ce O O O O O O Al O", "tags": "11011110011110101111101110110111100101000000001100000110011111001001000012212211222112212211122211111112211121121222122111212212221122222111122111111111111111111111111", "positions_angstrom": [[1.801, 2.725, 9.324], [1.793, 7.989, 9.24], [0.545, 3.571, 8.693], [1.814, 1.238, 13.815], [0.054, 4.678, 9.781], [6.312, 8.268, 16.443], [3.113, 2.618, 10.301], [4.433, 6.752, 5.106], [5.133, 9.379, 5.602], [8.813, 9.914, 10.644], [4.864, 5.545, 9.345], [10.102, 6.164, 10.29], [5.019, 8.034, 11.663], [8.955, 9.348, 6.743], [4.077, 9.2, 11.131], [5.259, 4.156, 5.162], [7.618, 8.726, 15.483], [8.268, 2.351, 13.475], [7.281, 8.312, 13.95], [4.52, 2.072, 9.576], [8.991, 5.571, 14.177], [8.358, 6.497, 7.996], [5.429, 1.885, 14.486], [6.821, 4.136, 9.968], [2.601, 1.582, 11.421], [4.256, 7.725, 7.544], [8.75, 6.564, 9.522], [0.52, 7.5, 10.108], [6.817, 6.023, 7.92], [8.348, 3.702, 12.504], [7.223, 5.651, 16.818], [4.855, 0.431, 14.917], [5.554, 0.801, 9.267], [9.848, 2.943, 7.719], [9.446, 10.3, 7.957], [5.911, 2.658, 15.829], [4.066, 5.213, 5.54], [2.09, 0.44, 12.428], [5.896, 3.523, 7.572], [5.955, 1.586, 5.647], [10.474, 4.151, 5.429], [6.244, 3.152, 6.026], [1.408, 8.662, 7.78], [2.59, 8.597, 5.539], [10.284, 9.016, 5.817], [8.441, 7.936, 7.317], [9.542, 4.823, 12.874], [0.686, 10.352, 11.866], [6.064, 0.06, 6.26], [7.864, 3.404, 5.84], [1.165, 8.214, 6.247], [2.559, 4.74, 5.092], [1.379, 4.453, 7.596], [7.198, 1.04, 9.304], [3.255, 9.824, 12.414], [1.242, 4.994, 6.044], [0.971, 6.608, 6.075], [2.477, 6.536, 9.045], [9.764, 0.489, 11.464], [8.73, 0.438, 9.328], [5.082, 10.234, 10.371], [9.693, 6.019, 11.816], [9.262, 3.897, 6.504], [3.867, 6.323, 8.333], [2.862, 8.88, 10.057], [5.434, 0.229, 7.76], [4.122, 8.143, 5.945], [8.717, 7.871, 16.344], [6.134, 4.733, 8.634], [9.126, 5.378, 7.146], [7.634, 10.082, 6.103], [3.843, 5.244, 7.139], [4.278, 9.195, 15.82], [5.549, 7.632, 22.091], [5.548, 10.355, 21.897], [0.251, 2.171, 18.467], [9.049, 7.631, 22.089], [7.301, 5.145, 23.852], [2.493, 5.033, 16.657], [7.028, 3.874, 19.46], [9.051, 10.354, 21.898], [0.298, 2.704, 23.902], [9.049, 3.852, 23.479], [8.855, 4.699, 19.702], [1.787, 1.033, 15.879], [3.798, 5.146, 23.852], [9.047, 2.38, 22.089], [3.563, 7.66, 18.678], [3.798, 7.954, 23.904], [7.298, 2.704, 23.907], [8.792, 10.146, 19.833], [0.362, 0.761, 20.155], [1.883, 3.62, 18.131], [9.05, 9.101, 23.481], [0.299, 7.953, 23.904], [0.3, 10.396, 23.855], [9.171, 3.477, 17.869], [1.959, 4.806, 19.846], [9.44, 8.419, 19.049], [3.884, 9.029, 20.215], [7.219, 0.839, 20.372], [2.088, 1.009, 18.077], [9.422, 6.091, 18.262], [0.298, 5.146, 23.852], [2.049, 3.851, 23.479], [7.637, 7.43, 18.143], [3.882, 3.805, 19.862], [7.793, 10.346, 15.721], [7.299, 10.394, 23.854], [7.444, 6.293, 20.16], [8.63, 2.801, 14.973], [9.05, 5.105, 21.895], [6.703, 1.889, 13.381], [2.05, 10.354, 21.897], [5.549, 5.106, 21.896], [5.549, 2.38, 22.092], [4.326, 9.461, 17.868], [5.549, 3.852, 23.479], [7.298, 6.516, 22.379], [3.834, 1.096, 20.151], [9.066, 0.89, 18.36], [0.406, 6.272, 20.344], [2.049, 2.38, 22.089], [9.765, 1.492, 10.108], [3.799, 2.704, 23.905], [3.798, 1.265, 22.38], [5.523, 5.15, 19.697], [7.299, 7.953, 23.906], [2.048, 5.105, 21.896], [2.049, 9.101, 23.48], [0.171, 3.646, 19.999], [3.569, 7.09, 16.663], [0.298, 6.516, 22.378], [5.55, 9.102, 23.481], [0.297, 1.265, 22.379], [2.048, 7.632, 22.088], [3.799, 10.395, 23.855], [1.621, 8.58, 18.931], [4.474, 2.797, 13.512], [2.246, 10.289, 19.77], [3.641, 6.277, 20.236], [7.298, 1.266, 22.381], [3.798, 6.516, 22.378], [5.486, 10.303, 19.657], [9.166, 1.194, 12.781], [5.765, 4.173, 11.843], [0.075, 1.65, 16.481], [5.548, 6.826, 18.513], [0.444, 4.01, 12.964], [9.27, 5.054, 16.155], [4.076, 2.482, 18.091], [5.787, 1.224, 18.16], [5.992, 5.794, 13.052], [5.375, 6.04, 15.849], [1.809, 6.193, 18.268], [7.763, 1.681, 16.804], [4.708, 7.767, 14.45], [5.865, 7.608, 13.134], [2.43, 3.624, 13.661], [3.533, 3.907, 11.211], [0.82, 4.887, 15.66], [7.065, 9.113, 19.169], [4.449, 4.625, 17.483], [2.393, 9.676, 15.757], [3.434, 5.123, 14.813], [0.313, 7.29, 18.899], [2.841, 2.759, 15.902]]}, "structure_after_r2SCAN": {"cell_angstrom": [10.5, 10.5, 29.0], "elements": "O Si Si O O O Si O O O O Si O Si Si O Si Si O O O Si Si O O O O O O O O O Si O O O Si Si O O O Si O O O O Si O Si O Si O O O O Si O O Si Si O O Si Si O O Si O Si O O O Hf O O Hf O O Hf O O O Hf Hf Hf O O Hf O O Hf O O Hf O O O Hf O O O O O O Hf Hf O O O O O O O O O O O Hf Hf O O O O O O Hf Hf O O Hf O O Hf Hf Hf O O O O Hf O Hf Hf Hf O Ce O O O Ce Ce O O Ce O Ce O Al Ce O O O O O O Al O", "tags": "11011110011110101111101110110111100101000000001100000110011111001001000012212211222112212211122211111112211121121222122111212212221122222111122111111111111111111111111", "positions_angstrom": [[1.794, 2.687, 9.295], [1.78, 7.95, 9.228], [0.545, 3.571, 8.693], [1.778, 0.975, 13.705], [0.053, 4.658, 9.782], [6.311, 7.849, 16.29], [3.08, 2.504, 10.278], [4.433, 6.752, 5.106], [5.133, 9.379, 5.602], [8.795, 9.776, 10.583], [4.859, 5.53, 9.339], [10.085, 6.131, 10.304], [5.076, 7.866, 11.548], [8.955, 9.348, 6.743], [4.138, 9.06, 11.072], [5.259, 4.156, 5.162], [7.627, 8.357, 15.364], [8.278, 2.084, 13.393], [7.298, 7.946, 13.827], [4.54, 2.003, 9.613], [8.981, 5.233, 14.131], [8.358, 6.497, 7.996], [5.43, 1.497, 14.344], [6.803, 4.084, 9.957], [2.549, 1.408, 11.328], [4.256, 7.725, 7.544], [8.751, 6.558, 9.523], [0.531, 7.45, 10.137], [6.817, 6.023, 7.92], [8.334, 3.432, 12.408], [7.291, 5.227, 16.666], [4.889, 0.029, 14.769], [5.574, 0.735, 9.276], [9.848, 2.943, 7.719], [9.446, 10.3, 7.957], [5.917, 2.255, 15.694], [4.066, 5.213, 5.54], [2.099, 0.22, 12.312], [5.896, 3.523, 7.572], [5.955, 1.586, 5.647], [10.474, 4.151, 5.429], [6.244, 3.152, 6.026], [1.408, 8.662, 7.78], [2.59, 8.597, 5.539], [10.284, 9.016, 5.817], [8.441, 7.936, 7.317], [9.516, 4.59, 12.763], [0.72, 10.093, 11.732], [6.064, 0.06, 6.26], [7.864, 3.404, 5.84], [1.165, 8.214, 6.247], [2.559, 4.74, 5.092], [1.379, 4.453, 7.596], [7.208, 1.004, 9.329], [3.316, 9.668, 12.357], [1.242, 4.994, 6.044], [0.971, 6.608, 6.075], [2.454, 6.499, 9.004], [9.798, 0.281, 11.423], [8.727, 0.375, 9.334], [5.13, 10.14, 10.359], [9.624, 5.882, 11.808], [9.262, 3.897, 6.504], [3.867, 6.323, 8.333], [2.907, 8.811, 10.004], [5.434, 0.229, 7.76], [4.122, 8.143, 5.945], [8.738, 7.536, 16.234], [6.134, 4.733, 8.634], [9.126, 5.378, 7.146], [7.634, 10.082, 6.103], [3.843, 5.244, 7.139], [4.264, 8.791, 15.675], [5.564, 7.133, 21.937], [5.563, 9.856, 21.743], [0.262, 1.716, 18.337], [9.063, 7.132, 21.935], [7.315, 4.647, 23.698], [2.56, 4.64, 16.538], [7.048, 3.426, 19.31], [9.066, 9.856, 21.744], [0.313, 2.206, 23.748], [9.064, 3.354, 23.325], [8.885, 4.254, 19.568], [1.778, 0.64, 15.755], [3.813, 4.647, 23.698], [9.062, 1.882, 21.935], [3.6, 7.218, 18.546], [3.813, 7.455, 23.75], [7.313, 2.205, 23.753], [8.817, 9.696, 19.68], [0.377, 0.289, 20.002], [1.903, 3.196, 17.973], [9.065, 8.603, 23.327], [0.314, 7.455, 23.75], [0.314, 9.898, 23.7], [9.172, 3.033, 17.766], [1.975, 4.347, 19.702], [9.457, 7.947, 18.955], [3.913, 8.567, 20.064], [7.243, 0.38, 20.206], [2.074, 0.573, 17.918], [9.47, 5.643, 18.1], [0.312, 4.648, 23.698], [2.064, 3.353, 23.325], [7.674, 6.993, 18.002], [3.909, 3.342, 19.682], [7.776, 9.98, 15.582], [7.313, 9.896, 23.7], [7.476, 5.835, 19.994], [8.598, 2.523, 14.9], [9.065, 4.607, 21.741], [6.734, 1.57, 13.258], [2.064, 9.856, 21.743], [5.564, 4.607, 21.742], [5.564, 1.882, 21.938], [4.316, 9.059, 17.721], [5.564, 3.354, 23.325], [7.313, 6.018, 22.224], [3.847, 0.634, 19.975], [9.109, 0.423, 18.186], [0.408, 5.784, 20.184], [2.064, 1.881, 21.935], [9.781, 1.372, 10.144], [3.814, 2.206, 23.751], [3.813, 0.767, 22.226], [5.555, 4.702, 19.547], [7.314, 7.455, 23.752], [2.063, 4.607, 21.742], [2.064, 8.603, 23.326], [0.199, 3.172, 19.855], [3.594, 6.677, 16.515], [0.313, 6.017, 22.224], [5.564, 8.603, 23.327], [0.312, 0.767, 22.225], [2.063, 7.133, 21.934], [3.814, 9.897, 23.701], [1.641, 8.125, 18.793], [4.479, 2.407, 13.363], [2.263, 9.832, 19.621], [3.653, 5.807, 20.074], [7.313, 0.767, 22.226], [3.813, 6.018, 22.224], [5.513, 9.853, 19.511], [9.241, 0.939, 12.779], [5.752, 3.801, 11.804], [0.077, 1.313, 16.318], [5.578, 6.396, 18.374], [0.421, 3.789, 12.769], [9.362, 4.563, 16.048], [4.086, 2.04, 17.927], [5.82, 0.794, 18.009], [6.007, 5.476, 12.932], [5.443, 5.647, 15.698], [1.813, 5.754, 18.116], [7.729, 1.282, 16.736], [4.701, 7.392, 14.287], [5.877, 7.299, 12.993], [2.368, 3.32, 13.598], [3.514, 3.751, 11.232], [0.964, 4.366, 15.418], [7.093, 8.697, 18.964], [4.488, 4.209, 17.314], [2.389, 9.287, 15.567], [3.542, 4.703, 14.69], [0.337, 6.843, 18.768], [2.91, 2.317, 15.777]]}, "run_times": ["melt and quench of 2 cells with the learned potential PET-MAD, 64 runs (167 atoms): 2,063 to 5,557 s each on 4 vCPUs (AMD EPYC, Intel Xeon).", "r²SCAN relaxation, 128 runs (167 atoms): 404 to 10,695 s each on 16 vCPUs (AMD EPYC, Intel Xeon).", "HSE06 single point, 3 runs (167 atoms): 471 to 1,102 s each on 16 vCPUs (AMD EPYC, Intel Xeon)."]}